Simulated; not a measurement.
{"formula": "Ba3In(BO3)3", "space_group": "R-3", "property": "lattice thermal conductivity", "of": {"temperature_K": 300}, "method": {"name": "the phonons' Boltzmann equation with three-phonon, four-phonon and isotope scattering, and wave-like tunnelling between branches, on forces from r²SCAN", "program": "The DFT code, phono3py 4.13 and FourPhonon 1.3, with our own scripts for the force constants", "known_error": "In our test of r²SCAN near 300 K on 44 crystals that are bonded in three dimensions, it lay typically 13% above single crystals' measured values and 50% above polycrystals', and one in ten was off by a factor of 2."}, "notes": ["The crystal is taken as perfectly ordered, and any mixing of its elements on one kind of site, as in a solid solution, would usually lower the conductivity, and greatly if their masses differ widely.", "The conductivity is a mean over directions, for the perfect lattice as it is at 0 K, whether or not that survives to this temperature.", "The force constants were fitted to the forces in 48 randomly displaced supercells, with Born charges found by perturbation theory with r²SCAN.", "The strongest bonds set the cubic forces' share, which says little of a loosely held atom.", "The carriers' medians are weighted by the heat that each mode carries, and that of the free path needn't be the product of the other two. These medians follow whichever modes still carry the heat, so more scattering can raise them.", "Branches are counted from the lowest at each wavevector.", "The phonons' mesh has 135 wavevectors, and a listed mode's share of the heat is that of all its equivalent wavevectors together. The modes nearest Γ also stand for the longer waves that the mesh misses, so their shares, and those of the lowest frequencies, depend on the mesh.", "Tunnelling between branches is in the conductivity, and is left out of the shares of the heat and of the medians.", "The grains' walls are taken to scatter every phonon. The values by axis within one grain have the bulk crystal's tunnelling.", "An element's sites are numbered in the order in which the structure lists them.", "Wavevectors q are in the reciprocal axes of the conventional cell.", "The remaining notes are on the crystal's structure and ground state.", "The gap in r²SCAN is typically 20 to 30% too narrow, by our tests."], "structure": {"cell": {"a": 12.781, "c": 9.401}, "sites": [["Ba", "18f", 0.0388, 0.4701, 0.3055], ["In", "3a", 0, 0, 0], ["In", "3b", 0, 0, 0.5], ["B", "18f", 0.0553, 0.1864, 0.235], ["O", "18f", 0.0114, 0.2579, 0.1866], ["O", "18f", 0.032, 0.8834, 0.1451], ["O", "18f", 0.0496, 0.1621, 0.3799]], "relaxed_in": "r²SCAN", "starting_structure": "a calculated one from the Materials Project"}, "values": {"conductivity_W_per_m_K": 2.5, "conductivity_by_axis_W_per_m_K": {"a": 2.3, "b": 2.3, "c": 3.0}, "isotopically_pure_conductivity_W_per_m_K": 2.6, "conductivity_in_100_nm_grains_W_per_m_K": 1.8, "conductivity_by_axis_within_one_100_nm_grain_W_per_m_K": {"a": 1.7, "b": 1.7, "c": 2.1}, "frequency_below_which_heat_is_carried_in_100_nm_grains_cm-1": {"50%": 48, "90%": 133}, "percent_of_heat_by_the_lowest_three_branches_in_100_nm_grains": 79, "lattice_thermal_diffusivity_mm2_per_s": 1.2, "isochoric_heat_capacity_MJ_per_m3_K": 2.07, "heat_carriers": {"median_free_path_nm": 41, "median_speed_km_per_s": 2.6, "median_lifetime_ps": 12, "percent_of_heat_capacity_that_carries_half_the_heat": 0.53}, "frequency_below_which_heat_is_carried_cm-1": {"50%": 47, "90%": 99}, "percent_of_heat_by_frequency_cm-1": {"0 to 40": 34, "40 to 60": 40, "60 to 80": 14, "80 to 100": 3, "100 to 120": 2, "120 to 140": 2, "140 to 160": 2, "over 160": 4}, "percent_of_heat_by_branch": {"1": 27, "2": 28, "3": 30, "4": 1, "5": 1, "6": 1, "7 to 96": 12}, "modes_that_carry_the_most_heat": [{"branch": 3, "at": "q = (1/3, 0, 0)", "equivalent_wavevectors": 6, "frequency_cm-1": 47, "speed_km_per_s": 4.4, "lifetime_ps": 14, "percent_of_heat": 10.0}, {"branch": 3, "at": "q = (0, 0, 1/5)", "equivalent_wavevectors": 2, "frequency_cm-1": 41, "speed_km_per_s": 5.5, "lifetime_ps": 33, "percent_of_heat": 8.4}, {"branch": 2, "at": "q = (1/3, 0, 0)", "equivalent_wavevectors": 6, "frequency_cm-1": 31, "speed_km_per_s": 3.0, "lifetime_ps": 18, "percent_of_heat": 5.8}, {"branch": 3, "at": "q = (1/3, 0, 1/5)", "equivalent_wavevectors": 6, "frequency_cm-1": 61, "speed_km_per_s": 4.3, "lifetime_ps": 10, "percent_of_heat": 5.5}, {"branch": 2, "at": "q = (0, 1/3, 1/5)", "equivalent_wavevectors": 6, "frequency_cm-1": 34, "speed_km_per_s": 2.6, "lifetime_ps": 26, "percent_of_heat": 5.2}, {"branch": 1, "at": "q = (1/3, 0, 0)", "equivalent_wavevectors": 6, "frequency_cm-1": 24, "speed_km_per_s": 2.4, "lifetime_ps": 24, "percent_of_heat": 5.1}, {"branch": 1, "at": "q = (0, 1/3, 1/5)", "equivalent_wavevectors": 6, "frequency_cm-1": 32, "speed_km_per_s": 2.6, "lifetime_ps": 24, "percent_of_heat": 4.9}, {"branch": 3, "at": "q = (0, 1/3, 1/5)", "equivalent_wavevectors": 6, "frequency_cm-1": 61, "speed_km_per_s": 4.5, "lifetime_ps": 7.5, "percent_of_heat": 4.5}], "heat_capacity_weighted_anharmonic_linewidth_percent_of_frequency": 2.6, "cubic_forces_at_classical_thermal_displacements_percent_of_harmonic": 14, "four_phonon_percent_of_heat_carrying_phonons_scattering": 6, "tunnelling_percent_of_conductivity": 13}, "ground_state": {"method": "r²SCAN", "program": "dft", "energy_above_hull_meV_per_atom": 0, "magnetic_order": "none"}, "notes_on_the_results": {"notes": ["The conductivity would be 5% higher without four-phonon scattering, and unchanged in the relaxation-time approximation.", "Our own correction for the longest sound waves, which phono3py's mesh samples poorly, gives 20% of the conductivity.", "Tunnelling isn't calculated again for the mean values without four-phonon scattering, with one isotope of each element and in grains, but is held at 0.33 W/(m K).", "By the fitted force constants, the lowest optical mode at Γ is 76 cm⁻¹, moving the atoms mostly perpendicular to c, with 97% of its kinetic energy on Ba; and the lowest mode of the waves that double the cell, at q = (1/2, 0, 1/2), is 50 cm⁻¹, with 71% of its kinetic energy on Ba, 14% on O and 12% on In (12% on In2).", "A separate calculation of its harmonic spectrum, by frozen waves, found no imaginary mode at its own wavevectors."]}, "run_times": {"this_property": ["Drawing of randomly displaced supercells: 3 s on 4 vCPUs (AMD EPYC).", "r²SCAN single point, 52 runs: from 8 s (96 atoms, 2 k-points) to 53 s (160 atoms, 2×2×2 k-mesh) on 16 vCPUs (AMD EPYC), summing to 15 min.", "r²SCAN DFPT permittivity and Born charges with their ground state (32 atoms, 3×3×3 k-mesh, further k-points of its own for the field's response): 26 s on 16 vCPUs (AMD EPYC).", "phono3py and FourPhonon, phonon Boltzmann transport with three-phonon scattering and randomly sampled four-phonon processes, after a fit of force constants to given forces (32 atoms, 135 three-phonon q-points): 5.6 min on 16 vCPUs (Intel Xeon).", "Together these used 5.7 vCPU-hours."]}}